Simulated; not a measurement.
{"formula": "MgHgZn2S4", "space_group": "I-42m", "property": "point defect", "of": {"defect": "Pm on Hg's site"}, "method": {"name": "HSE06 supercell at one k-point, with the atoms held where r²SCAN left them after a search in PBEsol, and corrected for its size, with the 4f electrons of Pm held in the core, as many as Pm³⁺ has", "program": "VASP 6.6.1, with our DFT code for the band gap and the permittivities, and pydefect 0.10.1 for the correction", "known_error": "This sort of defect wasn't checked systematically, but donors' levels deeper than 0.1 eV were 0.3 eV from measured ones on average, and anion vacancies' 0.5 eV; any level at which the 4f shell of Pm gains or loses an electron is missing, and so is any charge that needs one."}, "notes": ["Charges from +1 to −1 were calculated, in a supercell of 48 atoms whose images lie 10.4 Å apart. There, at one mean-value k-point, away from Γ, VASP relaxed eleven defect structures with PBEsol, and then, with r²SCAN, the best at each charge that the defect held. A relaxation stops, often at its first step in the second functional, once it is predicted to gain under 4 meV more in the first or 8 meV in the second, and that gain is counted. One that runs out of steps may have up to 50 meV left. The size correction (after Kumagai and Oba) uses a static permittivity of 9.9.", "VASP then ran HSE06 on three of the defect's structures and on the perfect cell, with the atoms held. Those are the states that were stable in r²SCAN or might become so, and the hybrid hasn't tested any other charge. The valence-band top is the perfect cell's highest level, moved by r²SCAN's step from its k-point to the true top, and the gap of 2.7 eV is HSE06's by our DFT code. These values leave out spin–orbit coupling, which hardly changes the ground state's gap.", "Only the nearest neighbours are listed, so longer bonds may be left out.", "The remaining notes are on the crystal's structure and ground state.", "The gap in r²SCAN is typically 20 to 30% too narrow, by our tests."], "caution": "Some of these results are doubtful; see the notes after them.", "structure": {"cell": {"a": 5.544, "c": 11.337}, "sites": [["Mg", "2a", 0, 0, 0], ["Hg", "2b", 0, 0, 0.5], ["Zn", "4d", 0, 0.5, 0.25], ["S", "8i", 0.2406, 0.2406, 0.1358]], "relaxed_in": "r²SCAN", "starting_structure": "a calculated one from the Alexandria database"}, "values": {"host_band_gap_eV": 2.68, "stable_charges": [1, 0], "transition_levels": [{"charges": "+1/0", "above_valence_band_eV": 2.65, "below_conduction_band_eV": 0.03, "kind": "shallow donor"}]}, "ground_state": {"method": "r²SCAN", "program": "our DFT code", "energy_above_hull_meV_per_atom": 31, "magnetic_order": "none"}, "notes_on_the_results": {"notes": ["As the Fermi level rises through the gap, the defect's charge goes from +1 to 0. (+1/0) is shallow: no deeper state of its electron was found, and a hydrogen-like model with a calculated band mass of 0.22 free-electron masses binds it by roughly 0.03 eV. No negative state was found to be stable in the gap (though the crossing (+1/−1) lies only 0.08 eV inside the conduction band).", "Counting from the valence-band top, the study from r²SCAN's energies, in the same gap, has (+1/−1) at 2.62 eV.", "At a charge of +1, it has 4 S at 2.67 Å, where Hg had 4 S at 2.55 Å.", "The 4f electrons of Pm are held in the core, so any band edge, level or trapping that they would bring is left out. At a charge of −1 the extra electrons spread widely from each of the search's usual starting structures that settled in PBEsol, whose conduction band lies too low. So four distorted starting structures were relaxed again at a k-point where that band lies 0.45 eV higher. The lowest structure that kept those electrons localised was relaxed in r²SCAN at the usual k-point, and kept them there too.", "A shallow level's depth isn't the hybrid's own, since the model takes its mass and permittivity from the study in r²SCAN. HSE06 often makes so wide a gap too narrow, by a few tenths of an eV or, in the widest, by over 2 eV, so levels may lie further from one edge or both than is given, and one just inside the true gap may be missed."]}, "run_times": {"this_property": ["Our DFT code, r²SCAN single point (8 atoms, 75 k-points): 6 s on 4 vCPUs (AMD EPYC).", "Our DFT code, HSE06 single point (8 atoms, 75 k-points): 24 s on 16 vCPUs (AMD EPYC).", "Our DFT code, r²SCAN single point with band energies (8 atoms, 147 k-points, bands at 4 k-points): 8 s on 4 vCPUs (AMD EPYC).", "Our DFT code, r²SCAN DFPT Γ-point phonons, permittivity and Born charges with their ground state (8 atoms, 5×5×5 k-mesh, further k-points of its own for the field's response): 35 s on 16 vCPUs (AMD EPYC).", "pydefect, finite-size charge corrections, 20 runs: 2 to 3 s each on 4 vCPUs (AMD EPYC), summing to 51 s.", "Its runs, timed or not, include those on the perfect crystal, and the semilocal search for the defect's structures."]}}